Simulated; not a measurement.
{"formula": "Ca3SbO6", "space_group": "R-3", "property": "vacancy", "of": {"defect": "O vacancy", "site": ["O", "18f", 0.0288, 0.1906, 0.4045], "charge": 0}, "method": {"name": "r²SCAN supercell, relaxed in a fixed cell", "program": "dft", "known_error": "In 25 pure metals the vacancy's energy was 0.3 eV from the measured one on average and up to 1.1 eV off, and O's in twelve oxides 0.8 eV and up to 1.9; no alloy or metallic compound was checked, and of magnetic compounds only two oxides, whose O vacancies were 0.3 and 0.9 eV too high."}, "notes": ["It is in a ferromagnetic supercell of 60 atoms that repeats every 9.5 Å.", "An element's sites are numbered in the order in which the structure lists them.", "The values leave out spin–orbit coupling.", "The remaining notes are on the crystal's structure and ground state.", "r²SCAN can give a metal moments that are too large, or that the real one lacks, and can choose the wrong order."], "caution": "The crystal's structure or ground state is in some doubt; see the notes after the results.", "structure": {"cell": {"a": 9.488, "c": 11.078}, "sites": [["Ca", "18f", 0.0381, 0.2682, 0.2073], ["Sb", "3a", 0, 0, 0], ["Sb", "3b", 0, 0, 0.5], ["O", "18f", 0.026, 0.1783, 0.8918], ["O", "18f", 0.0288, 0.1906, 0.4045]], "relaxed_in": "r²SCAN", "starting_structure": "a calculated one from the Alexandria database"}, "values": {"formation_energy_with_its_atom_put_in_its_element_eV": -0.35, "the_same_with_no_atom_moved_eV": 1.42, "element_as": "O₂ molecules", "change_of_net_moment_muB": -2.0}, "ground_state": {"method": "r²SCAN", "program": "dft", "energy_above_hull_meV_per_atom": 56, "magnetic_order": "ferromagnetic"}, "notes_on_the_results": {"notes": ["Of the sites that DFT relaxed, the cheapest is O2. Since its energy is below zero, the perfect crystal would give up some O to the element.", "Relaxing moves the nearest atoms: 1 Sb by 0.24 Å outwards; 2 Ca by 0.16 to 0.37 Å outwards.", "A learned potential (PET-OMat) gave DFT its first guesses, and found no other low minimum by pushing the atoms around this vacancy. From the undistorted crystal, DFT reached the same energy. Also relaxed: O1, 0.25 eV higher (its largest move is Ca's 0.26 Å). That comparison is only on the relaxation's coarser k-points.", "The remaining notes are on the crystal's structure and ground state.", "The crystal's carriers and moments are those of holes in its anions' p bands. A functional without exact exchange spreads such holes too far, and so can a hybrid on the same symmetric structure. A real crystal would probably trap them, on single anions or in bonds between two, and not be a magnetic metal."]}, "run_times": {"this_property": ["The learned potential PET-OMat, relaxations of a supercell with a vacancy (59 atoms, 2 defect positions): 43 s on 16 vCPUs (AMD EPYC).", "r²SCAN relaxation in a fixed cell, 4 runs (18 k-points, spin-polarised): from 42 s (59 atoms, 4 steps) to 2.2 min (59 atoms, 6 steps) on 16 vCPUs, summing to 4.7 min.", "r²SCAN single point, 4 runs (spin-polarised): from 36 s (59 atoms, 18 k-points) to 5.7 min (59 atoms, 180 k-points) on 16 vCPUs (AMD EPYC), summing to 9.4 min.", "r²SCAN single point (20 atoms, 54 k-points, spin-polarised): 27 s on 4 vCPUs (Intel Xeon).", "Together these used 4.0 vCPU-hours.", "Its runs, timed or not, include those on the perfect crystal, but not any shared ones behind its element's energy."]}}